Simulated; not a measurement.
{"film": "amorphous In–Ga–Zn oxide (In:Ga:Zn = 1:1:2)", "defect": "an oxygen vacancy", "method": "Plane-wave PAW DFT in VASP 6.6.1, with the potentials In_d, Ga_d_GW, Zn, O and H, at 450 eV, in a periodic amorphous cell of about 72 metal atoms, made self-consistent at the one k-point (¼, ¼, ¼). Each run begins with a rough one in PBEsol, which in a charged cell gives a BRMIX warning, as it starts from neutral atoms. Every run is a single point at a structure that r²SCAN relaxed in our DFT code, in a cell that a learned potential had quenched. A defect's structure is a minimum from a search about one site. It needn't be the lowest there, nor its charge the stable one. The cell has one defect for about 100 O, and a uniform background cancels any charge. Its O are matched to the perfect film's by the least movement, which also names any vacant site, and a distance from the defect is from the nearest of that site and its H. r²SCAN and LAK are meta-GGAs, and HSE06 is a screened hybrid. A hyperfine coupling, as ESR or ENDOR sees it, is between the cell's one unpaired electron and a nucleus, with the atoms at rest, scalar relativity and no spin–orbit coupling. It has an isotropic (Fermi contact) part and a dipolar one, and its principal values include both. The core's polarisation is included for O, and left out for the metals. The nuclear g-factors are 5.586 for ¹H, −0.758 for ¹⁷O, 1.231 for ¹¹⁵In, 1.344 for ⁶⁹Ga and 0.350 for ⁶⁷Zn, from PySCF's table. An atom's spin is that within its own sphere, so the atoms' spins add up to less than one, and H's small sphere holds only about 37% of a neutral H atom's. The spread is the share of the atoms over which the spin lies, by the participation ratio of their spins' sizes. The pattern's standard deviation is that in field of all the ESR lines together, resolved splittings included, from the couplings of all the cell's In, Ga and H, taken as those isotopes, over all directions, at a g of 2 and in a much greater field. It isn't one line's width, and where one nucleus gives most of it, ESR may see separate lines. In, Ga and Zn count as bonded to O within 2.65, 2.35 and 2.5 Å, and to H within 2.45, 2.2 and 2.25, and H to O within 1.3.", "film's_making": "The film is modelled by 8 cubic, periodic and stoichiometric cells of 162 atoms, with no surface and no hydrogen of their own. A learned potential cooled each from a melt, at 30 K/ps from 1,900 to 700 K, at no pressure. Most compositions were cooled more slowly, but those like this one then tend to crystallise. r²SCAN relaxed the cells to zero pressure, though a cube keeps a shear stress of about 1 GPa, and aged them: it put a vacancy (neutral, and +2) or a proton at each O, or a hydride beside each metal atom, relaxed, undid that and relaxed again, and kept any form that was over 0.04 eV lower with no O–O or metal–metal bond. A wider search can still find lower ones. A sputtered or ALD film isn't made so, and its structure may differ.", "known_errors": "Such a form is almost never the stable one, and many sites have none. Of about 2,100, 99% lay over the mean of the two neighbouring charges in HSE06, and a neutral H atom by 1.7 to 3.2 eV. In eight small radicals in r²SCAN, each element's largest principal values were on average within 3% of those of PySCF with all electrons. In another, whose spin lies in a p orbital of O, r²SCAN's isotropic part there was 50% too large, and HSE06's 4%. At a Zn with spin in its d shell, the core's term that is left out can exceed the isotropic coupling. In six defects' cells in r²SCAN, four k-points moved the largest isotropic coupling by at most 3%, though in three the gap closed, so a larger cell, which wasn't tried, might not hold the electron so. LAK's and HSE06's values are at r²SCAN's structure, and would differ at their own. No second code has repeated a film.", "lab_check": "Against the largest principal values at ten nuclei, of interstitial Zn in ZnSe, H in CaF₂, muonium in MgO and the radicals ZnH, GaO and InO, HSE06's median miss was 5%, with eight within 30%, which passes our bars of 15% and three quarters. r²SCAN's was 5%, and LAK's 6%. But the only Ga and In among them, in GaO and InO, were 46 and 68% too small in HSE06, 30 and 44% in r²SCAN, and 10 and 12% in LAK. We found no measured coupling of a vacancy, or in a film.", "series": "Hyperfine couplings: oxygen vacancies in amorphous In–Ga–Zn oxide (In:Ga:Zn = 1:1:2)", "cell": {"name": "cell 7, site 89", "atoms_with_no_defect": "In18 Ga18 Zn36 O90", "side_Å": 12.91, "film's_density_g/cm³": 5.67}, "charge": "+1", "metals_about_the_vacant_site_in_the_perfect_film": "In2Ga", "atoms_within_4_Å_of_the_defect_or_described_below,_by_their_numbers_in_this_cell,_xyz_in_Å": "the vacant site: 0.00 0.00 0.00; Ga 27: -1.71 -0.20 0.43; In 6: 0.45 0.05 -2.15; In 17: 1.07 1.76 0.87; O 117: -1.59 -0.38 -1.56; O 75: 1.60 1.62 -1.34; O 132: -1.90 -0.13 2.31; O 135: 0.80 0.75 2.81; O 151: -2.21 -2.04 0.42; O 99: 1.11 -1.99 -2.10; O 83: -2.79 1.33 0.26; O 76: -0.48 3.12 0.55; Ga 23: -0.36 -0.62 3.17; O 91: 3.04 0.98 1.06; O 149: 0.08 -2.37 2.51; Ga 19: -2.00 2.87 -0.45; Zn 51: -2.74 -1.99 -1.45; Ga 30: -1.24 -3.17 1.48; O 80: -1.64 2.51 -2.22; Zn 62: -2.93 1.06 -2.28; Zn 37: 3.26 -0.67 2.12; In 9: 0.10 -3.66 -1.58", "about_this_form": ["In r²SCAN this form's highest filled level lies over the conduction edge or within 0.6 eV of it, so in a larger cell the band may take its electrons."], "electrons": "one more than O²⁻, OH⁻, H⁻ and H₂ need", "spin's_spread": {"r²SCAN": 0.091, "LAK": 0.087, "HSE06": 0.073}, "atom_with_the_most_spin_in_its_sphere": {"r²SCAN": "Ga 27", "LAK": "Ga 27", "HSE06": "Ga 27"}, "nuclei,_which_are_any_H_and_the_atoms_with_the_most_spin_or_contact_density": [{"nucleus": "⁶⁹Ga of atom 27", "neighbours": "O at 1.88, 1.89, 1.91 and 2.00 Å; nearest metal Zn at 2.77 Å", "from_the_defect_Å": 1.77, "in_the_perfect_film": "O at 1.81, 1.85, 1.85 and 1.87 Å; nearest metal Zn at 2.71 Å", "moved_from_there_Å": 0.24, "spin_in_s,_p_and_d": {"r²SCAN": "0.038 0.046 0.010", "LAK": "0.039 0.047 0.010", "HSE06": "0.039 0.049 0.012"}, "isotropic_coupling_MHz": {"r²SCAN": 725, "LAK": 760, "HSE06": 743}, "principal_values_MHz": {"r²SCAN": [690, 691, 792], "LAK": [721, 723, 837], "HSE06": [706, 708, 814]}}, {"nucleus": "¹¹⁵In of atom 17", "neighbours": "O at 2.09, 2.12, 2.20, 2.28 and 2.40 Å; nearest metal Zn at 3.21 Å", "from_the_defect_Å": 2.24, "in_the_perfect_film": "O at 2.10, 2.10, 2.13, 2.26, 2.33 and 2.54 Å; nearest metal Zn at 3.22 Å", "moved_from_there_Å": 0.12, "spin_in_s,_p_and_d": {"r²SCAN": "0.029 0.020 0.008", "LAK": "0.027 0.021 0.008", "HSE06": "0.036 0.022 0.008"}, "isotropic_coupling_MHz": {"r²SCAN": 887, "LAK": 768, "HSE06": 990}, "principal_values_MHz": {"r²SCAN": [858, 863, 942], "LAK": [734, 740, 828], "HSE06": [957, 961, 1053]}}, {"nucleus": "¹⁷O of atom 117", "neighbours_(and_how_many_O_each_metal_has)": "Zn at 1.99 Å (4 O), Ga at 2.00 Å (4 O), Zn at 2.09 Å (4 O), In at 2.17 Å (4 O)", "from_the_defect_Å": 2.26, "in_the_perfect_film": "Zn at 1.96 Å (4 O), Zn at 1.99 Å (3 O), Zn at 2.09 Å (4 O), In at 2.28 Å (5 O)", "moved_from_there_Å": 1.0, "spin_in_s,_p_and_d": {"r²SCAN": "0.009 0.047 0.000", "LAK": "0.009 0.052 0.000", "HSE06": "0.011 0.046 0.000"}, "isotropic_coupling_MHz": {"r²SCAN": -87, "LAK": -87, "HSE06": -94}, "principal_values_MHz": {"r²SCAN": [-77, -78, -106], "LAK": [-77, -78, -107], "HSE06": [-83, -85, -115]}}, {"nucleus": "¹⁷O of atom 75", "neighbours_(and_how_many_O_each_metal_has)": "In at 2.11 Å (4 O), Zn at 2.18 Å (4 O), Zn at 2.23 Å (5 O), In at 2.28 Å (5 O)", "from_the_defect_Å": 2.64, "in_the_perfect_film": "Zn at 2.06 Å (5 O), Zn at 2.07 Å (4 O), In at 2.21 Å (5 O), In at 2.33 Å (6 O)", "moved_from_there_Å": 0.17, "spin_in_s,_p_and_d": {"r²SCAN": "0.007 0.048 0.000", "LAK": "0.007 0.053 0.000", "HSE06": "0.008 0.048 0.000"}, "isotropic_coupling_MHz": {"r²SCAN": -62.0, "LAK": -60.4, "HSE06": -68.0}, "principal_values_MHz": {"r²SCAN": [-51.8, -52.7, -81.3], "LAK": [-50.9, -51.3, -79.1], "HSE06": [-56.9, -58.4, -88.7]}}, {"nucleus": "¹¹⁵In of atom 6", "neighbours": "O at 2.05, 2.11, 2.15 and 2.17 Å; nearest metal Ga at 3.38 Å", "from_the_defect_Å": 2.2, "in_the_perfect_film": "O at 2.07, 2.12, 2.15, 2.21 and 2.28 Å; nearest metal Zn at 3.29 Å", "moved_from_there_Å": 0.17, "spin_in_s,_p_and_d": {"r²SCAN": "0.015 0.002 0.001", "LAK": "0.012 -0.001 0.001", "HSE06": "0.017 0.002 0.002"}, "isotropic_coupling_MHz": {"r²SCAN": 461, "LAK": 348, "HSE06": 485}, "principal_values_MHz": {"r²SCAN": [455, 457, 472], "LAK": [340, 344, 359], "HSE06": [477, 480, 498]}}, {"nucleus": "⁶⁷Zn of atom 51", "neighbours": "O at 1.94, 1.97, 1.99 and 2.08 Å; nearest metal Ga at 2.77 Å", "from_the_defect_Å": 3.69, "in_the_perfect_film": "O at 1.90, 1.96, 1.97 and 2.11 Å; nearest metal Zn at 2.77 Å", "moved_from_there_Å": 0.07, "spin_in_s,_p_and_d": {"r²SCAN": "0.005 0.001 0.001", "LAK": "0.004 0.001 0.002", "HSE06": "0.005 0.001 0.001"}, "isotropic_coupling_MHz": {"r²SCAN": 22.5, "LAK": 19.5, "HSE06": 21.7}, "principal_values_MHz": {"r²SCAN": [21.8, 22.5, 23.2], "LAK": [18.7, 19.5, 20.2], "HSE06": [21.1, 21.6, 22.3]}}], "ESR_pattern's_standard_deviation_mT": {"whole": {"r²SCAN": 107.7, "LAK": 92.4, "HSE06": 117.5}, "without_the_nucleus_that_adds_most": {"r²SCAN": 57.5, "LAK": 48.1, "HSE06": 58.9}}, "run_times": ["r²SCAN single point with spin, and hyperfine couplings, in VASP (161 atoms): 1,982 s on 16 vCPUs (AMD EPYC).", "LAK single point with spin, and hyperfine couplings, in VASP (161 atoms): 2,528 s on 16 vCPUs (AMD EPYC).", "HSE06 single point with spin, and hyperfine couplings, in VASP (161 atoms): 3,705 s on 32 vCPUs (AMD EPYC)."]}